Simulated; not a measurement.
{"formula": "Ba2MgWO6", "space_group": "Fm-3m", "property": "band gap", "method": {"name": "HSE06, without phonons or spin–orbit coupling, but for the values that name the coupling", "program": "dft", "known_error": "In our tests on 35 oxides of early transition metals to which it gave over 4 eV, HSE06's gap was always wider than the measured one, mostly an edge of absorption, by 1.0 eV on average."}, "notes": ["The change that spin–orbit coupling makes to the gap is from HSE06 made self-consistent with it."], "structure": {"cell": {"a": 8.113}, "sites": [["Ba", "8c", 0.25, 0.25, 0.25], ["Mg", "4a", 0, 0, 0], ["W", "4b", 0.5, 0.5, 0.5], ["O", "24e", 0.262, 0, 0]], "relaxed_in": "r²SCAN", "starting_structure": "a measured one from the Crystallography Open Database"}, "values": {"band_gap_eV": 4.34, "gap_type": "indirect", "valence_top_at": "Γ", "conduction_bottom_at": "X", "least_direct_gap_eV": 4.39, "least_direct_gap_at": "X", "band_gap_with_spin_orbit_eV": 4.32, "least_direct_gap_with_spin_orbit_eV": 4.38}, "ground_state": {"method": "r²SCAN", "program": "dft", "energy_above_hull_meV_per_atom": 0, "band_gap_eV": 3.33, "band_gap_with_spin_orbit_eV": 3.3, "magnetic_order": "none"}, "run_times": {"this_property": ["HSE06 single point (10 atoms, 4×4×4 k-mesh): 25 s on 16 vCPUs (AMD EPYC).", "HSE06 single point with band energies (10 atoms, 3×3×3 k-mesh, bands at 1 k-point): 8 s on 16 vCPUs (AMD EPYC).", "HSE06+SOC single point with band energies (10 atoms, 3×3×3 k-mesh, bands at 1 k-point): 26 s on 16 vCPUs (AMD EPYC).", "Together these used 16 vCPU-minutes."]}}